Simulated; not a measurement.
{"formula": "C8H10O4", "space_group": "P-1", "property": "spin–orbit splittings at the band edges", "method": {"name": "r²SCAN with spin–orbit coupling", "program": "dft", "known_error": "In our tests on 11 semiconductors with no atom heavier than tellurium, r²SCAN's split-off energies were typically 5% under the measured ones (in Carrier and Wei, arXiv:cond-mat/0403409), while its gaps are usually too narrow, and its spin splittings have had only one test against measurement (Sakano et al., arXiv:1205.3005)."}, "notes": ["The bands, and so the gap, were made self-consistent with spin–orbit coupling, with no atom moved.", "The crystal has an inversion, which with time reversal keeps every level twofold, so no band's spins are split.", "Coordinates of k are in the reciprocal axes of the conventional cell.", "The remaining notes are on the crystal's structure and ground state.", "In a crystal of molecules, the gap in r²SCAN+rVV10 was typically 35 to 45% narrower than by G₀W₀ in our tests."], "structure": {"cell": {"a": 5.665, "b": 5.751, "c": 6.332, "alpha": 105.73, "beta": 104.33, "gamma": 92.73}, "sites": [["C", "2i", 0.0587, 0.2331, 0.2771], ["C", "2i", 0.1918, 0.0434, 0.3494], ["C", "2i", 0.3271, 0.6741, 0.8984], ["C", "2i", 0.4316, 0.0903, 0.4631], ["H", "2i", 0.0908, 0.8646, 0.3079], ["H", "2i", 0.2521, 0.5995, 1.0125], ["H", "2i", 0.3325, 0.5284, 0.7488], ["H", "2i", 0.5088, 0.7732, 0.9853], ["H", "2i", 0.4721, 0.7288, 0.4979], ["O", "2i", 0.1464, 0.4407, 0.3058], ["O", "2i", 0.1785, 0.8501, 0.8277]], "relaxed_in": "r²SCAN+rVV10", "starting_structure": "a measured one from the Crystallography Open Database"}, "values": {"r²SCAN_gap_without_the_coupling_eV": 2.55, "r²SCAN_gap_with_the_coupling_eV": 2.55, "valence_top_at": "zone-boundary point k = (0.5, 0, −0.5)", "conduction_bottom_at": "zone-boundary point k = (0.5, 0.5, −0.5)", "valence_spin_splitting_meV": 0, "valence_spin_splitting_coefficient_α_eV_Å": 0, "conduction_spin_splitting_meV": 0, "conduction_spin_splitting_coefficient_α_eV_Å": 0}, "ground_state": {"method": "r²SCAN+rVV10", "program": "dft", "energy_above_hull_meV_per_atom": 231, "magnetic_order": "none"}, "notes_on_the_results": {"notes": ["Without the coupling, neither edge is a threefold level that lies clear of the other bands, so no split-off energy is given.", "The remaining notes are on the crystal's structure and ground state.", "Its volume ends 8% smaller than in the measured structure from which it began. The calculation leaves out thermal and zero-point expansion."]}, "run_times": {"this_property": ["r²SCAN single point (22 atoms, 48 k-points): 9 s on 4 vCPUs (AMD EPYC).", "r²SCAN single point (22 atoms, 245 k-points): 9 s on 16 vCPUs (AMD EPYC).", "r²SCAN single point with band energies, 2 runs (22 atoms, 48 k-points): 3 s (bands at 31 k-points) and 11 s (bands at 191 k-points) on 16 vCPUs (AMD EPYC).", "r²SCAN+SOC single point with band energies (22 atoms, 48 k-points, with a search for the band edges over many further k-points): 8 s on 16 vCPUs (AMD EPYC).", "Together these used 8.9 vCPU-minutes."]}}